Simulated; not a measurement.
{"formula": "SrSnS2", "space_group": "P4/mmm", "property": "spin–orbit splittings at the band edges", "method": {"name": "r²SCAN with spin–orbit coupling", "program": "dft", "known_error": "In our tests on 11 semiconductors with no atom heavier than tellurium, r²SCAN's split-off energies were typically 5% under the measured ones (in Carrier and Wei, arXiv:cond-mat/0403409), while its gaps are usually too narrow, and its spin splittings have had only one test against measurement (Sakano et al., arXiv:1205.3005)."}, "notes": ["The bands, and so the gap, were made self-consistent with spin–orbit coupling, with no atom moved."], "caution": "The crystal's structure or ground state is in some doubt; see the notes after the results.", "structure": {"cell": {"a": 4.177, "c": 5.902}, "sites": [["Sr", "1a", 0, 0, 0], ["Sn", "1d", 0.5, 0.5, 0.5], ["S", "1b", 0, 0, 0.5], ["S", "1c", 0.5, 0.5, 0]], "relaxed_in": "r²SCAN+rVV10", "starting_structure": "a calculated one from the Open Quantum Materials Database"}, "values": {"r²SCAN_gap_without_the_coupling_eV": 0.09, "r²SCAN_gap_with_the_coupling_eV": 0.0}, "ground_state": {"method": "r²SCAN+rVV10", "program": "dft", "energy_above_hull_meV_per_atom": 51, "magnetic_order": "none"}, "notes_on_the_results": {"notes": ["With the coupling any gap is under 0.05 eV in this functional, so there are no band edges to tell of.", "HSE06 with the coupling keeps a gap, of 0.17 eV.", "The remaining notes are on the crystal's structure and ground state.", "The crystal lies 51 meV per atom above another structure of this formula, one built by analogy with a form of BaSnS₂, in space group P2_1/c.", "In r²SCAN+rVV10, a gap as narrow as this crystal's is often half the real one, or less."]}, "run_times": {"this_property": ["r²SCAN single point, 2 runs (4 atoms): 4 s (96 k-points) and 5 s (392 k-points) on 4 vCPUs (AMD EPYC).", "r²SCAN single point with band energies, 3 runs (4 atoms, 216 k-points): from 5 s (bands at 12 k-points) to 7 s (bands at 140 k-points) on 4 vCPUs (AMD EPYC), summing to 17 s.", "r²SCAN+SOC single point with band energies (4 atoms, 150 k-points, with a search for the band edges over many further k-points): 7 s on 16 vCPUs (AMD EPYC).", "Together these used 3.6 vCPU-minutes."]}}